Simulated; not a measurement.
{"formula": "HfSiO4", "space_group": "I4_1/amd", "property": "a dopant's or impurity's charge states, levels and formation energy", "of": {"defect": "Sn on Si's site"}, "series": ["Guests on Si's site in HfSiO4 (I4_1/amd)", "Sn on Si's site in different crystals"], "results": {"r²SCAN": {"method": {"name": "r²SCAN supercell at one k-point, searched from several starting structures in PBEsol, corrected for its size, and set against HSE06's band edges, with the energies of the states that are stable or nearly so from a larger supercell of 252 atoms", "program": "VASP 6.6.1 for the supercells and the alignment of the band edges, and our DFT code for the host's permittivities, gap in HSE06 and competing phases, with our own scripts for the search, the relaxations and the size correction", "known_error": "As it's run here, against 16 measured levels of s and p elements on a site (12 in Si or Ge), this method was 0.09 eV off on average, or 7% of the gap (34% at worst), where guessing mid-gap is 31% off. That passed our mark. It gave no value for 2 more. The tests of the method as it's run here weren't blind: the calculation, and our rules for which values count, were refined after results on those cases had been seen, though nothing was fitted to them. Formation energies were checked only for 8 interstitial 3d metals in Si, and were 0.43 eV (16%) from measured ones on average, and mostly too low.", "formation_energies": "They are VASP's, all raised by 0.03 eV, which is our DFT code's difference from it on single points at a charge of 0, each with its own elements. That is because VASP's PAW files here are lighter."}, "values": {"host_band_gap_in_HSE06_eV": 7.25, "stable_charges": [0, -2], "transition_levels": [{"charges": "0/-2", "above_valence_band_eV": 5.36, "below_conduction_band_eV": 1.88}], "formation_energy_with_fermi_level_at_valence_band_top_eV": {"0": 2.62, "-1": 8.08, "-2": 13.34}, "formation_energy_with_fermi_level_in_mid_gap_eV": 2.62, "growth_for_these_energies": {"favours_the_defect": "most", "chemical_potentials_from_elements_at_0_K_eV": {"Sn": -3.41, "Si": -7.1}, "in_equilibrium_with": ["solid SnO₂ from the Materials Project", "solid HfO₂ from the Materials Project"]}, "capture_of_a_carrier": {"charge_before": -2, "captures": "hole", "zero_phonon_line_eV": 5.25, "relaxation_energy_eV": 1.45, "mean_phonon_energy_meV": 59, "huang_rhys_factor": 24.5, "classical_barrier_to_nonradiative_capture_eV": 2.48, "emission_peak_if_radiative_eV": 3.8, "emission_width_at_300_K_eV": 0.77}}, "bader_charges": {"method": "Bader's partition of r²SCAN's density in our DFT code, on VASP's structures and spins, in units of e. They are usually much smaller than formal charges.", "by_the_cell's_charge": {"0": {"guest": 2.49, "atom_that_it_replaces": 3.32, "nearest_neighbours": [{"element": "O", "count": 4, "mean_charge": -1.29, "in_the_perfect_crystal": -1.53}]}, "−2": {"guest": 1.44, "atom_that_it_replaces": 3.32, "nearest_neighbours": [{"element": "O", "count": 4, "mean_charge": -1.32, "in_the_perfect_crystal": -1.53}]}}}, "second_code": {"method": "Our DFT code repeated the stable states in r²SCAN as single points on VASP's structures and spins, with its own PAW files and its own energies of the elements. It then searched each for a lower electronic state, with the spin free and the atoms held. The structures, the band edges, any change in a larger supercell and any hydrogen-like estimate are taken from the first calculation, so those aren't checked. For a localised carrier only the closed shell at its structure was repeated, since its energy is taken from that.", "levels_above_valence_band": {"(0/−2)": {"VASP_eV": 5.36, "dft_eV": 5.37, "difference_as_percent_of_the_gap": 0.1}}, "formation_energy_from_the_elements_in_mid_gap": {"VASP_eV": 6.28, "dft_eV": 6.3, "difference_as_percent": 0.4}, "search_by_charge": {"0": "It found no state more than 0.05 eV lower.", "−2": "It found no state more than 0.05 eV lower."}}, "g0w0": {"method": "Our DFT code ran G₀W₀ from r²SCAN, without spin–orbit coupling, on the host's own cell, with a k-mesh of 3×3×3, and on the defect's closed shells, with the supercell's 96 sites and one k-point. A closed shell's quasiparticle gives the level with the atoms held, and our own code corrects that for the cell's size, taking its charge as a point. VASP's energy of the relaxation that follows is added where an electron leaves, and subtracted where one arrives. A level that takes several electrons at once is the mean of its steps. These levels weren't converged in the cell's size or checked against measurements, and a d or f level can depend strongly on the functional from which G₀W₀ starts.", "host's_gap_eV": 8.12, "levels": {"(0/−2)": {"r²SCAN's_level_as_percent_of_HSE06's_gap": 74, "G₀W₀'s_level_above_its_valence_band_eV": 5.83, "as_percent_of_its_gap": 72, "steps": [{"from_charge": 0, "to_charge": -1, "G₀W₀'s_level_with_the_atoms_held_eV": 7.44, "r²SCAN's_relaxation_energy_eV": 1.41, "change_in_a_larger_supercell_eV": 0.04}, {"from_charge": -2, "to_charge": -1, "G₀W₀'s_level_with_the_atoms_held_eV": 4.15, "r²SCAN's_relaxation_energy_eV": 1.46}]}}}}, "HSE06": {"method": {"name": "HSE06 supercell at one k-point, with the atoms relaxed from where r²SCAN left them after a search in PBEsol, and also from where the other hybrid did, and corrected for its size, with r²SCAN's changes of energy in a larger supercell of 252 atoms", "program": "Our DFT code, after the semilocal runs in VASP 6.6.1, with our own scripts for the search, the relaxations and the size correction", "known_error": "As it's run here, against 18 measured levels of s and p elements on a site (13 in Si or Ge), this method was 0.08 eV off on average, or 9% of the gap (36% at worst), and mostly too high, where guessing mid-gap is 32% off. That passed our mark. The tests of the method as it's run here weren't blind: the calculation, and our rules for which values count, were refined after results on those cases had been seen, though nothing was fitted to them."}, "values": {"stable_charges": null, "transition_levels": null}}, "DD-RSH-CAM": {"method": {"name": "DD-RSH-CAM supercell at one k-point, with the atoms relaxed from where r²SCAN left them after a search in PBEsol, and also from where the other hybrid did, and corrected for its size, with r²SCAN's changes of energy in a larger supercell of 252 atoms", "program": "Our DFT code, after the semilocal runs in VASP 6.6.1, with our own scripts for the search, the relaxations and the size correction", "known_error": "As it's run here, against 16 measured levels of s and p elements on a site (13 in Si or Ge), this method was 0.10 eV off on average, or 10% of the gap (42% at worst), and mostly too high, where guessing mid-gap is 31% off. That passed our mark. It gave no value for 2 more. The tests of the method as it's run here weren't blind: the calculation, and our rules for which values count, were refined after results on those cases had been seen, though nothing was fitted to them."}, "values": {"host_band_gap_eV": 8.89, "stable_charges": null, "transition_levels": [{"charges": "+2/+1", "above_valence_band_eV": null, "below_conduction_band_eV": null}, {"charges": "+1/0", "above_valence_band_eV": null, "below_conduction_band_eV": null}, {"charges": "0/-2", "above_valence_band_eV": 6.72, "below_conduction_band_eV": 2.17}]}}}, "agreement": "This defect has no settled list of stable charges in HSE06 or DD-RSH-CAM, so the functionals aren't compared on those, or on whether it has donor or acceptor levels. The one level that can be compared is (0/−2): r²SCAN and DD-RSH-CAM put it 74% and 76% of the way up their gaps, and differ by 2% of the gap. Levels that aren't settled in HSE06 and DD-RSH-CAM are left out of this comparison, and may differ more. These results aren't independent: the hybrids start from r²SCAN's structures and spins, or from each other's, and try no other charge, and r²SCAN takes HSE06's band edges.", "formation_energy_from_the_elements_in_mid_gap": {"about": "The guest comes from its element at 0 K, and any atom that it replaces returns to its own, so no compound limits their chemical potentials. The Fermi level is in the middle of HSE06's gap, and each method has its own lowest charge there. The elements have r²SCAN's structures and magnetic orders in each method, but for weak moments and moves worth under 0.05 eV, and any change that r²SCAN found in a larger supercell is added in each. Unless it's noted otherwise, the r²SCAN and rev-vdW-DF2 values are VASP's, shifted by our DFT code's difference from it on single points in r²SCAN. The HSE06 value comes from the same code and supercells as its levels, with no dispersion forces. The rev-vdW-DF2 value comes from single points in VASP on r²SCAN's structures and spins, at each charge within 0.5 eV of the lowest in r²SCAN. HSE06's and rev-vdW-DF2's formation energies haven't been checked against measurements.", "r²SCAN": {"program": "VASP, shifted towards our DFT code", "charge": 0, "energy_eV": 6.3}, "HSE06": {"no_value": "It isn't settled in this method."}, "rev-vdW-DF2": {"program": "VASP, shifted towards our DFT code", "charge": 0, "energy_eV": 6.31}, "agreement": {"on_the_sign": "they agree", "spread_eV": 0.01, "spread_as_percent_of_the_mean_size": 0}}, "explaining_quantities": {"about": "These are for the first supercell, and the charges that came out stable, except those whose energy is only an estimate. Each functional relaxes from the last one's structure, and stops once it's predicted to gain under 8 meV more (16 in r²SCAN, after its first step), so distances may be a few hundredths of an Å off its own minimum, or still the last one's. One k-point can split bonds that should be equal, by as much as 6% for a soft centre in a narrow gap, and so a splitting of that size doesn't show a real distortion. A guest's move off its site may be false too. Orbitals are Kohn–Sham ones at the supercell's one k-point, which misses the band edges, and count from that functional's own valence-band top with no correction for the cell's charge, so they aren't transition levels. The nearest atoms needn't all be bonded.", "host_band_edges_on_r²SCAN's_structure_with_the_mean_potentials_aligned": {"r²SCAN": {"valence_band_top_eV": 0.0, "conduction_band_bottom_eV": 5.95}, "HSE06": {"valence_band_top_eV": -0.82, "conduction_band_bottom_eV": 6.43}}, "host_static_permittivity_in_r²SCAN_principal_values": [11.6, 11.6, 11.6], "r²SCAN": {"moments_and_shares": "within VASP's atomic spheres", "nearest_atoms_of_the_replaced_atom_Å": {"O": [1.63, 1.63, 1.63, 1.63]}, "by_charge": {"+1": {"is_settled": false, "nearest_atoms_Å": {"O": [1.85, 1.88, 1.88, 2.01]}, "guest_off_its_site_Å": 0.34, "largest_move_of_a_host_atom_Å": 0.41, "percent_of_the_trapped_carrier_on_the_guest": 2}, "0": {"nearest_atoms_Å": {"O": [1.89, 1.89, 1.89, 1.89]}, "guest_off_its_site_Å": 0.0, "largest_move_of_a_host_atom_Å": 0.29, "the_cell's_moment_μB": 0, "highest_filled_orbital": {"eV": -0.03, "percent_on_the_guest": 0}, "lowest_empty_orbital": {"eV": 5.34, "percent_on_the_guest": 32}}, "-2": {"nearest_atoms_Å": {"O": [2.06, 2.07, 2.1, 2.11]}, "guest_off_its_site_Å": 0.63, "largest_move_of_a_host_atom_Å": 0.98, "the_cell's_moment_μB": 0, "highest_filled_orbital": {"eV": 3.22, "percent_on_the_guest": 40}, "lowest_empty_orbital": {"eV": 5.92, "percent_on_the_guest": 2}}}}, "HSE06": {"moments_and_shares": "Hirshfeld's and Voronoi's, in our DFT code", "nearest_atoms_of_the_replaced_atom_Å": {"O": [1.62, 1.62, 1.62, 1.62]}, "by_charge": {"+2": {"is_settled": false, "nearest_atoms_Å": {"O": [1.86, 1.88, 2.07, 2.19, 2.28, 2.31]}, "guest_off_its_site_Å": 1.13, "largest_move_of_a_host_atom_Å": 1.1, "the_cell's_moment_μB": 0, "highest_filled_orbital": {"eV": 1.02, "percent_on_the_guest": 1}, "lowest_empty_orbital": {"eV": 6.07, "percent_on_the_guest": 14}}, "0": {"is_settled": false, "nearest_atoms_Å": {"O": [1.87, 1.87, 1.87, 1.87]}, "guest_off_its_site_Å": 0.0, "largest_move_of_a_host_atom_Å": 0.28, "the_cell's_moment_μB": 0, "highest_filled_orbital": {"eV": -0.03, "percent_on_the_guest": 0}, "lowest_empty_orbital": {"eV": 6.76, "percent_on_the_guest": 28}}, "-2": {"is_settled": false, "nearest_atoms_Å": {"O": [2.05, 2.06, 2.09, 2.1]}, "guest_off_its_site_Å": 0.63, "largest_move_of_a_host_atom_Å": 0.98, "the_cell's_moment_μB": 0, "highest_filled_orbital": {"eV": 3.73, "percent_on_the_guest": 37}, "lowest_empty_orbital": {"eV": 7.2, "percent_on_the_guest": 5}}}}, "DD-RSH-CAM": {"moments_and_shares": "Hirshfeld's and Voronoi's, in our DFT code", "nearest_atoms_of_the_replaced_atom_Å": {"O": [1.61, 1.61, 1.61, 1.61]}, "by_charge": {"+2": {"is_settled": false, "nearest_atoms_Å": {"O": [1.85, 1.87, 2.04, 2.16, 2.27, 2.3]}, "guest_off_its_site_Å": 1.12, "largest_move_of_a_host_atom_Å": 1.14, "the_cell's_moment_μB": 0, "highest_filled_orbital": {"eV": 1.01, "percent_on_the_guest": 1}, "lowest_empty_orbital": {"eV": 7.84, "percent_on_the_guest": 8}}, "+1": {"is_settled": false, "nearest_atoms_Å": {"O": [1.83, 1.86, 1.86, 2.02]}, "guest_off_its_site_Å": 0.38, "largest_move_of_a_host_atom_Å": 0.41, "the_cell's_moment_μB": 1, "moment_on_the_guest_μB": 0.02, "highest_filled_orbital": {"eV": -0.04, "percent_on_the_guest": 0}, "lowest_empty_orbital": {"eV": 3.63, "percent_on_the_guest": 2}}, "0": {"is_settled": false, "nearest_atoms_Å": {"O": [1.87, 1.87, 1.87, 1.87]}, "guest_off_its_site_Å": 0.0, "largest_move_of_a_host_atom_Å": 0.28, "the_cell's_moment_μB": 0, "highest_filled_orbital": {"eV": -0.03, "percent_on_the_guest": 0}, "lowest_empty_orbital": {"eV": 8.42, "percent_on_the_guest": 28}}, "-2": {"is_settled": false, "nearest_atoms_Å": {"O": [2.03, 2.05, 2.07, 2.09]}, "guest_off_its_site_Å": 0.59, "largest_move_of_a_host_atom_Å": 0.96, "the_cell's_moment_μB": 0, "highest_filled_orbital": {"eV": 4.37, "percent_on_the_guest": 39}, "lowest_empty_orbital": {"eV": 8.84, "percent_on_the_guest": 3}}}}}, "structure": {"host": {"relaxed_in": "r²SCAN", "relaxed_by": "our DFT code", "origin_choice": 2, "cell": {"a": 6.581, "c": 5.971}, "sites": [["Hf", "4a", 0, 0.75, 0.125], ["Si", "4b", 0, 0.25, 0.375], ["O", "16h", 0, 0.0654, 0.1948]], "starting_structure": "a measured one from the Crystallography Open Database"}, "defect_in_r²SCAN": {"supercell_vectors_Å": [[6.581, -6.581, 5.971], [6.581, 6.581, 5.971], [-6.581, -6.581, 5.971]], "the_16_nearest_atoms_from_the_guest_by_charge_Å": {"+1, not settled": [["O", 1.05, 0.0, 1.52], ["O", -0.42, -1.32, -1.26], ["O", -0.42, 1.32, -1.26], ["O", -1.54, 0.0, 1.29], ["O", 1.72, 0.0, -2.48], ["Hf", -0.37, 0.0, -3.03], ["O", 2.88, 1.21, -0.33], ["O", 2.88, -1.21, -0.33], ["Hf", -0.28, 0.0, 3.2], ["Si", 2.95, 0.0, -1.42], ["O", -0.39, 2.03, 2.61], ["O", -0.39, -2.03, 2.61], ["O", 0.88, 3.21, 0.47], ["O", 0.88, -3.22, 0.47], ["Hf", 3.08, 0.0, 1.66], ["O", -2.42, 0.0, -2.55]], "0": [["O", 1.32, 0.01, 1.35], ["O", 0.0, -1.32, -1.35], ["O", -0.01, 1.32, -1.35], ["O", -1.32, -0.01, 1.35], ["Hf", 0.0, 0.0, 3.1], ["Hf", 0.0, 0.0, -3.1], ["O", 2.07, 0.0, -2.59], ["O", 0.0, -2.08, 2.59], ["O", -0.01, 2.08, 2.59], ["O", -2.08, 0.0, -2.59], ["O", 1.21, 3.24, 0.41], ["O", 3.24, -1.21, -0.41], ["O", 1.21, -3.24, 0.41], ["O", 3.24, 1.21, -0.41], ["O", -3.25, 1.21, -0.41], ["O", -1.22, -3.25, 0.41]], "-2": [["O", -1.53, -0.54, 1.27], ["O", 1.05, -1.02, 1.47], ["O", -0.27, -1.71, -1.19], ["O", -1.08, 0.79, -1.62], ["O", -0.22, 1.52, 2.6], ["Hf", -0.41, -0.53, -3.0], ["O", 3.0, 0.64, -0.33], ["O", 1.75, -0.49, -2.53], ["Hf", -0.28, -0.62, 3.04], ["Hf", -0.34, 2.69, -1.53], ["O", 0.93, 2.94, 0.45], ["Si", -0.28, 2.74, 1.51], ["O", -1.52, 2.72, 0.46], ["Si", 2.96, -0.55, -1.44], ["Hf", 2.99, -0.6, 1.62], ["O", 2.99, -1.79, -0.4]]}}}, "notes": {"on all the methods": ["Charges from +2 to −2 were calculated, in a supercell of 96 atoms whose images lie 11.1 Å apart. There, at one mean-value k-point, away from Γ, VASP relaxed 65 defect structures with PBEsol, and then, with r²SCAN, the best at each charge that the defect held. A relaxation stops, often at its first step in the second functional, once it is predicted to gain under 4 meV more in the first or 8 meV in the second (16 after its first step), and that gain is counted. One that runs out of steps may have up to 50 meV left. The size correction (after Kumagai and Oba) uses a static permittivity of 11.6. Of the structures in PBEsol, 40 began from random distortions, at charges of +2, 0, −1 and −2, and twelve of these came to no usable end. Where PBEsol left other forms near the best there, the lowest few were relaxed in r²SCAN too. Last, five in PBEsol began from the best structure of a nearby charge. That stage found no clearly lower state that is counted.", "An electron that might trap itself beside it wasn't sought.", "Every value leaves out spin–orbit coupling, which in r²SCAN hardly changes the host's gap.", "The host was relaxed with its symmetry kept. On a coarser k-mesh that both codes took, VASP's gap with the supercell's PAW files differs from our DFT code's in HSE06 by −0.108 eV (−1.5%), and in DD-RSH-CAM by −0.195 eV (−2.2%). The conduction-band bottom is set by our DFT code's gap, so depths below it from VASP's cells would change by as much against VASP's own.", "DD-RSH-CAM's share of exact exchange comes from the electronic permittivity in r²SCAN, and wasn't made self-consistent. Fitted to the screening in the random-phase approximation on r²SCAN's bands, its inverse range is 1.49 Å⁻¹.", "The search can still miss a lower structure. In 91 settled defects of a random sample, twelve further random starting structures at each charge that they held lowered the least energy at some Fermi level by over 0.1 eV in 11, in r²SCAN's first supercell. The median of those falls was 0.4 eV (17% of the gap), and the largest 1.9 eV. Counting unstable charges too, 27 of 424 states fell by over 0.1 eV. This record's values include no such further random structures.", "To scale any error here, 0.1 eV is 1.4% of this crystal's gap in HSE06. The tests and other runs of ours that the methods' notes cite mostly used earlier builds of the programs."], "on r²SCAN": ["Aligned by the mean electrostatic potential, HSE06's valence-band top lies 0.82 eV below r²SCAN's, and its conduction-band bottom 0.48 eV above r²SCAN's, whose gap is 5.95 eV with the supercell's settings. Unless it is said below, a deep level stays put while those edges move, so its depth changes by that edge's shift.", "With r²SCAN, VASP also relaxed the states that are stable or nearly so in a larger supercell, of 252 atoms whose images lie 14.5 Å apart, and corrected them likewise. That changed their energies by −0.09 eV at +2, −0.09 eV at +1 with the hole trapped, −0.06 eV at 0, −0.02 eV at −1 and −0.03 eV at −2. The results include those changes, while the structures and the relaxation that follows a capture are the first cell's. Any other charge takes the change of the nearest one that was repeated without a trapped carrier. Counting from the valence-band top, the first cell alone gave (+1/0) at 0.41 eV; (0/−2) at 5.34 eV. Not all of that is settled.", "The level (0/−2) takes more than one electron at once (negative U), and there the charge −1 lies 0.11 eV higher.", "At a charge of 0, it has 4 O at 1.89 Å, where Si had 4 O at 1.62 Å. At a charge of −2, it has 4 O at 2.06 to 2.11 Å, where Si had 4 O at 1.62 Å, and lies 0.6 Å off the site, and one O atom has moved 1.0 Å away from the defect's site. At a charge of +1 the defect has the localised hole. 73% of its orbital is on one O. The O's bond to Sn, of 1.89 Å, lengthens by 0.12 Å, and its 2 bonds to Hf, of 2.03 to 2.19 Å, lengthen by between 0.10 and 0.17 Å.", "At a charge of +2 it or the atoms near it can rearrange, but the best such structure that was found misses being stable by 0.28 eV where it comes nearest: it has 4 O at 1.87 to 2.25 Å, where Si had 4 O at 1.62 Å (of which 1 O is now 2.31 Å away), and lies 1.1 Å off the site, and 2 O atoms have moved 0.6 to 0.8 Å off their sites, and two O have formed a bond of 1.54 Å.", "At a charge of −2 the defect can capture a hole from the valence-band top, which frees 5.25 eV. The atoms then move, by 4.1 amu^½ Å in mass-weighted distance, and give 1.45 eV to phonons, so the emission peaks at 3.80 eV. Of that relaxation, 0.31 eV is the correction for the cell's size, mostly for the ions' polarisation beyond it. The motion and its forces are only those within the cell. By the forces that set off that motion, the phonons' mean energy is 59 meV, and so the Huang–Rhys factor is 25. That makes the band 0.69 eV wide at half its height in the cold, and 0.77 eV at 300 K. The two states' parabolas cross 2.5 eV up, which is the classical barrier to capture without light. Any error in HSE06's gap passes into these energies. This capture is at the level (−1/−2), 5.25 eV above the valence-band top and 1.99 eV below the conduction-band bottom. That isn't among the levels above, since the state at a charge of −1 misses being stable by 0.11 eV where it comes nearest. In that state, with one unpaired electron and 81% of the atoms' spin on one Sn and two O, it has 4 O at 1.99 Å, where Si had 4 O at 1.62 Å, and lies 0.4 Å off the site. Stiff modes rule the phonons' mean energy, so the Huang–Rhys factor is a lower bound. The hole is taken from its band's edge, though by this method it first traps itself in this crystal, by 0.36 eV, which would lower the zero-phonon line by as much. In our tests of an earlier version of this method in GaN, emission peaks were 0.15 to 0.9 eV too low, or 4 to 26% of its gap.", "A hole traps itself beside it by 0.44 eV, and in the perfect crystal by 0.36 eV, so the defect hardly binds it, and the energy and levels at a charge of +1 aren't counted.", "These numbers aren't settled, and are only for information. With the Fermi level at the valence-band top, the formation energy came out at 2.46 eV at a charge of +2 and 2.18 eV at +1. A localised carrier's energy is from an orbital of the distorted cell without it, and moves with its band edge from r²SCAN to HSE06. Counted from the valence-band top, the runs put the level (+1/0) at 0.44 eV.", "O₂ is taken as no richer than at 1000 K and 1 bar, and all else is at 0 K. With the Fermi level less than 0.58 eV below the conduction-band bottom its energy is below zero, so it would form until it had pushed the Fermi level back.", "The supercell's shape and volume were held, and the strain around this Sn reaches its images, so the formation energies may be too high or too low.", "HSE06 often makes so wide a gap too narrow, by a few tenths of an eV or, in the widest, by over 2 eV, so levels may lie further from one edge or both than is given, and one just inside the true gap may be missed. The edges' error also passes into the formation energies of charged states, and of those with a shallow or localised carrier.", "The chemical potentials rest on energies at 0 K in r²SCAN, by our DFT code, of the elements, the host and any competing phases, each relaxed within its symmetry and searched for lower magnetic states in small cells. Those phases were picked from lists of known and predicted crystals by earlier calculations and learned potentials' estimates, so one may have been missed. Unmeasured cells that seem to be only the host with a little of the guest weren't counted.", "The formation energy depends only on the difference between the two chemical potentials, and other pairs may give the same.", "Only the nearest neighbours are listed, so longer bonds may be left out."], "on HSE06": ["Our DFT code then relaxed the perfect cell and six of the defect's structures in HSE06, on the same lattice. The perfect cell's atoms moved by up to 0.01 Å, which gained 0.07 eV, and the defect's structures were given the same moves beforehand. The valence-band top and the gap of 7.24 eV are HSE06's by our DFT code for the crystal's own cell, whose atoms were relaxed likewise, but on a k-mesh and with its symmetry kept. That hardly changed the gap.", "At each structure's end our DFT code searched for a lower electronic state, with the net spin free. The atoms were held in that search, so it can miss a state that is lower only once they have moved. For the states that count it found none more than 0.03 eV lower.", "At a charge of +2 the defect was also relaxed from the structure and spin that it has in DD-RSH-CAM, which gave the state that counts, whose gain on relaxing is from there.", "With r²SCAN, VASP also relaxed the states that are stable or nearly so in a larger supercell, of 252 atoms whose images lie 14.5 Å apart, and corrected them likewise. That changed their energies by −0.09 eV at +2, −0.09 eV at +1, −0.06 eV at 0, −0.02 eV at −1 and −0.03 eV at −2. HSE06 wasn't run in that cell, and its energies at those charges are given the same changes. Any other charge takes the change of the nearest one that was repeated without a trapped carrier. Where its own hole is spread and not trapped, that state takes the change of the one without it.", "Its levels in HSE06 aren't settled, since the study in r²SCAN, with self-interaction taken out, traps a hole on it, and the hybrid binds it less than that study does, and by under 0.6 eV if at all, starting from a structure from that study.", "Counting from the valence-band top, the study from r²SCAN's energies, in the same gap, has (+1/0) at 0.44 eV; (0/−2) at 5.36 eV. That study's energy at a charge of +1 isn't plain r²SCAN's, whose self-interaction tends to spread a carrier. The trapped hole's energy is taken from its orbital, as calculated in the same structure without that carrier. Not all of that study's levels are settled.", "These further numbers aren't settled. By HSE06's own states, at +2, +1, 0, −1 and −2, (+1/0) lies 0.02 eV inside the valence band, (+2/0) lies 0.18 eV above the valence-band top and (0/−2) lies 1.77 eV below the conduction-band bottom."], "on DD-RSH-CAM": ["Our DFT code then relaxed the perfect cell and six of the defect's structures in DD-RSH-CAM, on the same lattice. The perfect cell's atoms moved by up to 0.01 Å, which gained 0.30 eV, and the defect's structures were given the same moves beforehand. The valence-band top and the gap of 8.89 eV are DD-RSH-CAM's by our DFT code for the crystal's own cell, whose atoms were relaxed likewise, but on a k-mesh and with its symmetry kept. That narrowed the gap by 0.03 eV. DD-RSH-CAM's share of exact exchange falls from 100% at short range to 27% at long range, which is the inverse of the crystal's electronic permittivity, and is half way between at 0.3 Å. Where a band edge is made of d levels whose shell isn't full, DD-RSH-CAM's gap can be far too wide: by 1 to 3 eV in the monoxides from MnO to NiO (Liu et al., 2020, J. Phys.: Condens. Matter 32, 015502). In our tests it is 0.7 eV too wide in TiO₂, whose shell is empty, and in LiCoO₂, whose cobalt has no moment, it is 6.5 eV where HSE06 gives 4.2.", "The study in r²SCAN has these doubts. A hole traps itself beside it by 0.44 eV, and in the perfect crystal by 0.36 eV, so the defect hardly binds it, and the energy and levels at a charge of +1 aren't counted. The hybrid started only from its structures and what those became in the other hybrid, so a level beside a charge of +1 isn't settled here either.", "At each structure's end our DFT code searched for a lower electronic state, with the net spin free. The atoms were held in that search, so it can miss a state that is lower only once they have moved. For the states that count it found none more than 0.03 eV lower.", "At a charge of +2 the defect was also relaxed from the structure and spin that it has in HSE06, which gave no clearly lower state that it holds tightly.", "With r²SCAN, VASP also relaxed the states that are stable or nearly so in a larger supercell, of 252 atoms whose images lie 14.5 Å apart, and corrected them likewise. That changed their energies by −0.09 eV at +2, −0.09 eV at +1, −0.06 eV at 0, −0.02 eV at −1 and −0.03 eV at −2. DD-RSH-CAM wasn't run in that cell, and its energies at those charges are given the same changes. Any other charge takes the change of the nearest one that was repeated without a trapped carrier. Where its own hole is spread and not trapped, that state takes the change of the one without it.", "As the Fermi level rises through the gap, the defect's charge seems to go from +2 to +1, then 0, then −2. (+2/+1) isn't settled, and came out 1.08 eV above the valence-band top and 7.82 eV below the conduction-band bottom. (+1/0) isn't settled, and came out 1.16 eV above the valence-band top and 7.73 eV below the conduction-band bottom. (0/−2) lies 6.72 eV above the valence-band top and 2.17 eV below the conduction-band bottom. It takes more than one electron at once (negative U), and there the charge −1 lies 0.14 eV higher.", "Counting from the valence-band top, the study from r²SCAN's energies, in HSE06's gap of 7.2 eV, has (+1/0) at 0.44 eV; (0/−2) at 5.36 eV. That puts (+1/0) 6.81 eV and (0/−2) 1.88 eV below HSE06's conduction-band bottom. That study's energy at a charge of +1 isn't plain r²SCAN's, whose self-interaction tends to spread a carrier. The trapped hole's energy is taken from its orbital, as calculated in the same structure without that carrier. Not all of that study's levels are settled.", "At a charge of 0, it has 4 O at 1.87 Å, where Si had 4 O at 1.61 Å. At a charge of +1, with one unpaired electron and 86% of the atoms' spin on one O, it has 4 O at 1.83 to 2.02 Å, where Si had 4 O at 1.61 Å, and lies 0.4 Å off the site. At a charge of +2, it has 4 O at 1.85 to 2.16 Å, where Si had 4 O at 1.61 Å (of which 1 O is now 2.46 Å away), and lies 1.1 Å off the site, and one O atom has moved 1.1 Å off its site, and two O have formed a bond of 1.45 Å. At a charge of −2, it has 4 O at 2.03 to 2.09 Å, where Si had 4 O at 1.61 Å, and lies 0.6 Å off the site, and one O atom has moved 1.0 Å away from the defect's site.", "The defect's own relaxation in DD-RSH-CAM gained 0.22 eV at +2, 0.04 eV at +1, 0.01 eV at 0, 0.04 eV at −1 and 0.04 eV at −2. With self-interaction taken out, the study in r²SCAN traps a hole 0.44 eV from the valence-band top, at a charge of +1. Methods can differ by half an eV or more on such a carrier, even on one structure.", "The following capture's numbers are only for information, and aren't settled, since one of its two states isn't counted as stable. At a charge of −2 the defect can capture a hole from the valence-band top, which frees 6.58 eV. The atoms then move, by 4.2 amu^½ Å in mass-weighted distance, and give 1.55 eV to phonons, so the emission peaks at 5.03 eV. Of that relaxation, 0.32 eV is the correction for the cell's size, mostly for the ions' polarisation beyond it. The motion and its forces are only those within the cell. By the forces that set off that motion, the phonons' mean energy is 61 meV, and so the Huang–Rhys factor is 25. That makes the band 0.72 eV wide at half its height in the cold, and 0.80 eV at 300 K. The two states' parabolas cross 4.1 eV up, which is the classical barrier to capture without light. Any error in DD-RSH-CAM's gap passes into these energies. This capture is at the level (−1/−2), 6.58 eV above the valence-band top and 2.32 eV below the conduction-band bottom. That isn't among the levels above, since the state at a charge of −1 misses being stable by 0.14 eV where it comes nearest. In that state, with one unpaired electron and 42% of the atoms' spin on one Sn, it has 4 O at 1.97 Å, where Si had 4 O at 1.61 Å, and lies 0.4 Å off the site.", "The search can miss holes that are trapped on separate anions, and the hybrid was given a further start for them only where its notes say so, on one choice of atoms. So a state with several holes may lie lower than any here, by some tenths of an eV or more, which would move or add levels on the valence band's side.", "At a charge of +2, some of the holes are in a bond between the host's own O atoms. In DD-RSH-CAM the lowest such bond that we found in the perfect crystal, calculated likewise, has its own level (+2/0) 0.98 eV above the valence-band top.", "This Sn has no valence electron left to give once the defect's charge is 0, so at +2 the further holes are on the host's atoms.", "Only the nearest neighbours are listed, so longer bonds may be left out."]}, "run_times": ["HSE06 single point, with a search for lower states, in our DFT code (96 atoms): 658 s on 8 vCPUs (AMD EPYC).", "HSE06 relaxation, with a search for lower states, in our DFT code, 7 runs (96 atoms): 410 to 3,422 s each on 8 vCPUs (AMD EPYC, Intel Xeon).", "HSE06 band edges of the host in our DFT code (12 atoms): 18 s on 16 vCPUs (AMD EPYC).", "HSE06 relaxation of the host's own cell in our DFT code (12 atoms): 39 s on 8 vCPUs (AMD EPYC).", "HSE06 band edges of the host in our DFT code (12 atoms): 88 s on 8 vCPUs (Intel Xeon).", "DD-RSH-CAM single point, with a search for lower states, in our DFT code, 2 runs (96 atoms): 839 to 1,765 s each on 8 vCPUs (AMD EPYC, Intel Xeon).", "DD-RSH-CAM relaxation, with a search for lower states, in our DFT code, 8 runs (96 atoms): 620 to 6,974 s each on 8 vCPUs (AMD EPYC, Intel Xeon).", "DD-RSH-CAM band edges of the host in our DFT code (12 atoms): 33 s on 16 vCPUs (AMD EPYC).", "DD-RSH-CAM relaxation of the host's own cell in our DFT code (12 atoms): 637 s on 8 vCPUs (Intel Xeon).", "DD-RSH-CAM band edges of the host in our DFT code (12 atoms): 148 s on 8 vCPUs (Intel Xeon).", "r²SCAN single point, with a search for lower states, in our DFT code, 4 runs (96 atoms): 58 to 186 s each on 8 vCPUs (AMD EPYC, Intel Xeon).", "r²SCAN single point of a reference in our DFT code, 2 runs (2 atoms): 3 s each on 8 vCPUs (AMD EPYC).", "G₀W₀ of the host in our DFT code (12 atoms): 10 s on 16 vCPUs (AMD EPYC).", "G₀W₀ of a doped supercell in our DFT code, 2 runs (96 atoms): 128 to 208 s each on 16 vCPUs (Intel Xeon)."]}